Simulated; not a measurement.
{"formula": "Ba2TiO4", "space_group": "P2_1/c", "property": "surface energy and band edges", "of": {"face": "(0 1 1)", "termination": "O, with O at 0.08 Å and Ba at 0.29 Å beneath it as cut"}, "method": {"name": "r²SCAN on a slab, with HSE06 for the band edges that are marked so", "program": "dft", "known_error": "In our tests on ten faces, ionisation energies were on average 0.4 eV off in HSE06 and 0.8 in r²SCAN, and up to 1.1 and 1.7 too low (MgO), and seven faces' affinities 0.3 and 0.4 eV off on average, and up to 0.9 and 1.2; the surface energy is untested."}, "notes": ["The band edges are the crystal's own, and leave out the face's states in the gap.", "The cut breaks 20.0 Ba–O (2.70 to 3.08 Å) bonds per nm², for the two new faces together.", "The slab is bare and stoichiometric. A learned potential (PET-OMat) chose its cut and starting positions, from which r²SCAN relaxed it, with its middle held. A reconstruction may have been missed.", "The remaining notes are on the crystal's structure and ground state.", "In a wide-gap oxide of Ti, V, Nb, Ta, Mo or W, the gap in r²SCAN is typically 0 to 15% below the measured edge of absorption, by our tests."], "structure": {"cell": {"a": 6.147, "b": 7.682, "c": 11.873, "beta": 117.45}, "sites": [["Ba", "4e", 0.0252, -0.0011, 0.3007], ["Ba", "4e", 0.3069, 0.1595, 0.0744], ["Ti", "4e", 0.3434, 0.72, 0.0828], ["O", "4e", 0.1425, 0.6754, 0.6375], ["O", "4e", 0.2591, 0.6813, 0.428], ["O", "4e", 0.2791, 0.0091, 0.5656], ["O", "4e", 0.3336, 0.2397, 0.8116]], "relaxed_in": "r²SCAN", "starting_structure": "a measured one from the Crystallography Open Database", "slab": {"atoms": 84, "thickness_A": 18.6, "surface_cell": {"a": 6.15, "b": 13.06, "gamma": 93.0}}}, "values": {"surface_energy_J_per_m2": 0.69, "ionisation_energy_eV": 5.08, "electron_affinity_eV": 0.28, "ionisation_energy_hse06_eV": 5.76, "electron_affinity_hse06_eV": 0.02, "gap_at_face_eV": 3.27, "filled_surface_states_above_valence_top_eV": 0.46, "empty_surface_states_below_conduction_bottom_eV": 1.07, "tensile_surface_stress_averaged_over_directions_N_per_m": 0.1, "outer_atoms_move_out_from_slab_middle_A": {"O": -0.21}}, "ground_state": {"method": "r²SCAN", "program": "dft", "energy_above_hull_meV_per_atom": 0, "magnetic_order": "none"}, "run_times": {"this_property": ["The learned potential PET-OMat, first guess at the structure, which DFT may not use (28 atoms): 9 s on 4 vCPUs (Intel Xeon).", "The learned potential PET-OMat, screening and relaxations of candidate slabs, 4 runs (at most 128 atoms): from 62 s (1 face) to 13 min (14 faces) on 16 vCPUs (AMD EPYC), summing to 22 min.", "r²SCAN relaxation in a fixed cell, 6 runs (cell with vacuum): from 44 s (28 atoms, 9 k-points, 5 steps) to 10 min (84 atoms, 6 k-points, 8 steps) on 16 vCPUs, summing to 32 min.", "r²SCAN single point, 7 runs (cell with vacuum): from 21 s (56 atoms, 4 k-points) to 2.2 min (84 atoms, 8 k-points) on 16 vCPUs (AMD EPYC), summing to 8.2 min.", "r²SCAN single point, 5 runs (28 atoms): from 25 s (36 k-points) to 61 s (12 k-points, cell with vacuum) on 4 vCPUs, summing to 2.9 min.", "r²SCAN single point with band energies, 3 runs (cell with vacuum): from 2.5 min (56 atoms, 12 k-points, bands at 16 k-points) to 3.9 min (84 atoms, 8 k-points, bands at 17 k-points) on 16 vCPUs (AMD EPYC), summing to 9.6 min.", "r²SCAN single point with band energies, 2 runs (28 atoms, bands at 1 k-point): 11 s (12 k-points) and 14 s (18 k-points) on 4 vCPUs (AMD EPYC).", "HSE06 single point with band energies (28 atoms, 12 k-points, bands at 2 k-points): 3.5 min on 16 vCPUs (AMD EPYC).", "HSE06 single point, 3 runs (cell with vacuum): from 5.1 min (28 atoms, 4 k-points) to 25 min (56 atoms, 4 k-points) on 16 vCPUs (AMD EPYC), summing to 52 min.", "Together these used 34 vCPU-hours.", "These runs were for 3 cuts of its faces together."]}}